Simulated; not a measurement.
{"formula": "LaNi6As4", "space_group": "P-6m2", "property": "relaxed structure and formation energy", "method": {"name": "r²SCAN", "program": "dft", "known_error": "On compounds other than oxides and halides in our tests, it missed measured formation enthalpies by 0.06 eV per atom and volumes by 1.6% on average. Its competing phases and elements may have used any of our builds. Put on one zero, their energies agreed within 0.13 meV per atom in nine of ten, but about one magnetic run in fifty ended in another state."}, "notes": ["A learned potential took the relaxation's first steps, and DFT finished it. No distortion of lower symmetry was looked for, except any that an order of spins or orbitals brings, so the crystal may be unstable against one.", "The hull is built from a list of measured and predicted phases of these elements, in the same method. Most of those were relaxed by a learned potential and then loosely by DFT, which in a few left the potential's cell as it was.", "In our tests the cohesive energies of 22 transition metals missed by 0.4 eV per atom on average, and a compound carries its elements' errors in proportion.", "The states at the Fermi level are averaged over about 0.1 eV.", "A label such as Ni1 counts that element's sites, in the structure's order.", "The formation energy is relative to double hcp La, ferromagnetic fcc Ni and black As (not its usual form).", "Our list of phases has no other structure of this formula, so none was compared."], "values": {"formation_energy_eV_per_atom": -0.461, "energy_above_hull_meV_per_atom": 115, "cohesive_energy_eV_per_atom": 4.4, "band_gap_eV": 0.0, "states_at_fermi_level_per_eV_per_atom": 0.46, "unenhanced_sommerfeld_coefficient_mJ_per_K2_per_mol_of_atoms": 1.09, "density_g_per_cm3": 8.42, "volume_Å3_per_atom": 14.18, "magnetic_order": "none", "dimensions_of_bonding": 3, "is_polar": false, "nearest_neighbours_Å": {"Ni–As": 2.37, "La–As": 2.98}, "neighbours": {"La": "6 As at 2.98 Å, 12 Ni (6 at 3.12 and 6 at 3.45 Å) and 2 La at 3.85 Å [LaAs₆ trigonal prism; 3 more As at 3.95 Å]", "Ni1": "5 As (1 at 2.44 and 4 at 2.50 Å), 6 Ni (2 at 2.60 and 4 at 2.87 Å) and 2 La at 3.45 Å", "Ni2": "4 As (2 at 2.37 and 2 at 2.44 Å), 6 Ni (2 at 2.59 and 4 at 2.87 Å) and 2 La at 3.12 Å [NiAs₄ tetrahedron, angles 104 to 112°]", "As1": "9 Ni at 2.44 Å", "As2": "6 Ni (2 at 2.37 and 4 at 2.50 Å) and 2 La at 2.98 Å"}, "lowest_mixture_of_other_formulas": [{"formula": "LaNi5As3", "space_group": "Cmcm", "share_of_atoms": 0.629, "formation_energy_eV_per_atom": -0.63, "structure_is_by_analogy": true}, {"formula": "Ni11As8", "space_group": "P4_12_12", "share_of_atoms": 0.266, "formation_energy_eV_per_atom": -0.309, "structure_is_from": "the Materials Project"}, {"formula": "LaNi2As2", "space_group": "P4/nmm", "share_of_atoms": 0.105, "formation_energy_eV_per_atom": -0.926, "structure_is_from": "the Materials Project"}], "energy_above_that_mixture_meV_per_atom": 115}, "structure": {"cell": {"a": 6.838, "c": 3.851}, "sites": [["La", "1a", 0, 0, 0], ["Ni", "3j", 0.5397, 0.4603, 0], ["Ni", "3k", 0.2072, 0.7928, 0.5], ["As", "1c", "1/3", "2/3", 0], ["As", "3k", 0.8084, 0.1916, 0.5]], "relaxed_in": "r²SCAN", "before_relaxation": {"source": "a guess, made by putting other elements into a known structure and scaling its cell", "space_group": "P-6m2", "cell": {"a": 7.022, "c": 3.749}, "sites": [["La", "1a", 0, 0, 0], ["Ni", "3j", 0.5376, 0.4624, 0], ["Ni", "3k", 0.2016, 0.7984, 0.5], ["As", "1c", "1/3", "2/3", 0], ["As", "3k", 0.816, 0.184, 0.5]]}}, "notes_on_the_results": {"notes": ["Through its 6 As, La shares faces with 2 La, edges with 12 Ni, and corners with 12 Ni. Through its 5 As, Ni1 shares edges with 2 La and 8 Ni, and corners with 4 La and 12 Ni (Ni–As–Ni 120 to 137°). Through its 4 As, Ni2 shares edges with 2 La and 6 Ni, and corners with 14 Ni (Ni–As–Ni 104 to 144°).", "The LaNi₅As₃ in the mixture lies 20 meV per atom below a measured form, which is in space group Pnma (COD 7222508).", "No lower state came from starting with parallel spins."]}, "run_times": {"relaxation_and_ground_state": ["The learned potential PET-OMat, first guess at the structure, which DFT may not use (11 atoms): 13 s on 4 vCPUs (AMD EPYC).", "r²SCAN single point, 5 runs (11 atoms): from 13 s (225 k-points, light settings) to 36 s (832 k-points) on 4 vCPUs (AMD EPYC), summing to 1.8 min.", "r²SCAN relaxation (11 atoms, 360 k-points, 6 steps): 14 s on 16 vCPUs (AMD EPYC).", "r²SCAN single point with band energies (11 atoms, 360 k-points, bands at 144 k-points): 12 s on 16 vCPUs (AMD EPYC).", "Together these used 15 vCPU-minutes."]}}